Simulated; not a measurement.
{"formula": "Ni2SnSb", "space_group": "P-6m2", "property": "Mössbauer parameters", "of": {"nucleus": "119Sn"}, "method": {"name": "r²SCAN", "program": "dft", "known_error": "In our tests its isomer shifts missed 27 measured ones by 0.12 mm/s on average, and its splittings were typically a quarter off, and too large for tin(II)."}, "notes": ["The parameters are for atoms at rest. Velocities are for the γ ray of 23.87 keV. The splitting has the sign of eQVzz, for the excited level's tabulated quadrupole moment Q of −132 mb (Stone, IAEA, INDC(NDS)-0833, 2021).", "The isomer shift is against CaSnO₃ or SnO₂, from the density at the nucleus by a straight line that is fitted to the measured shifts of 27 sites. How well it ranks similar crystals hasn't been tested.", "Spin–orbit coupling is left out, which can move the gradients at and beside Sn and Sb. In our tests it moved some heavy elements' by next to nothing, and Bi's in Bi₂Se₃ by over half."], "values": {"sites": {"Sn": {"isomer_shift_mm_per_s": 1.84, "quadrupole_splitting_mm_per_s": -0.88, "Vzz_1e21_V_per_m2": 10.6, "asymmetry": 0, "Vzz_axis": "along c"}}}, "structure": {"cell": {"a": 3.939, "c": 5.057}, "sites": [["Ni", "2g", 0, 0, 0.2528], ["Sn", "1c", "1/3", "2/3", 0], ["Sb", "1f", "2/3", "1/3", 0.5]], "relaxed_in": "r²SCAN", "starting_structure": "a calculated one, made by putting other elements into a structure from the Materials Project or the Crystallography Open Database and relaxing it with the learned potential PET-OMat"}, "ground_state": {"method": "r²SCAN", "program": "dft", "energy_above_hull_meV_per_atom": 0, "magnetic_order": "none"}, "notes_on_the_results": {"notes": ["By Löwdin's projections, Sn's valence shell holds 1.55 s and 2.77 p electrons, of which the p orbital along the axis of Vzz holds 0.86 electrons, and the two across it 0.96 each on average. These counts move charge from anions to cations, so they compare only between sites with like neighbours, and to about 0.03 electron. In our tests an imbalance of under 0.2 electron followed the gradient poorly. In a few test crystals an s electron was worth about +3.6 mm/s of shift, and a p electron −0.4."]}, "run_times": {"this_property": ["r²SCAN single point with electric field gradients (4 atoms, 17,248 k-points): 28 s on 16 vCPUs (AMD EPYC).", "r²SCAN single point with electric field gradients (4 atoms, 7,056 k-points): 38 s on 4 vCPUs (AMD EPYC).", "r²SCAN single point (4 atoms, 3,757 k-points): 24 s on 4 vCPUs (AMD EPYC).", "Together these used 12 vCPU-minutes."]}}